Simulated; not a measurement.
{"formula": "SnI4", "space_group": "P-43m", "property": "orbital make-up of the electronic states", "method": {"name": "r²SCAN+rVV10, with Löwdin's projections of the states", "program": "our DFT code", "known_error": "In our tests on 61 crystals, our DFT code and VASP agreed within 0.05 eV on a centre and 1 point on a share nine times in ten, but another choice of orbitals often changes a share by 10 to 60% of itself, and typically moves a centre by 0.1 eV, or by 0.3 for an early metal's d and 0.7 for a metal's p."}, "notes": ["Our DFT code projects the states on free atoms' orbitals, made orthogonal by Löwdin's method, and our own script averages over energy, so counts and shares are approximate.", "A shell's centre is the mean energy of the middle 80% of its filled states, over all its element's atoms, and its marks are the means around their 10% and 90% points. Its count includes its share of the bonds, so a formally empty shell has one too.", "Energies are from the valence-band top, and states are counted down to −17 eV. A shell may have gaps between its marks, so its centre is a mean and needn't be a level. Weight in a distant band can pull a mark far out, and the centre too.", "The shares of the highest filled and the lowest empty state are means over any states that are degenerate with them. Those within 0.3 eV can differ, since a flatter band nearby can outweigh that state.", "The rest of the states lies in shells that aren't named, such as most elements' outer s, or in no orbital, as between the atoms.", "These states are calculated without spin–orbit coupling, which would split I 5p and Sn 5p.", "The remaining notes are on the crystal's structure and ground state.", "A real form can lie above another if it is made at high pressure or temperature. DFT can also misrank two forms, as r²SCAN puts rutile above anatase, and hcp Co above bcc.", "With spin–orbit coupling a gap in r²SCAN+rVV10 is usually too narrow, so it needn't be nearer the real one than the gap without."], "caution": "The crystal's structure or ground state is in some doubt; see the notes after the results.", "structure": {"cell": {"a": 6.084}, "sites": [["Sn", "1a", 0, 0, 0], ["I", "4e", 0.2549, 0.2549, 0.2549]], "relaxed_in": "r²SCAN+rVV10", "starting_structure": "a calculated one from the Materials Project"}, "values": {"filled_shells": {"Sn 5s": {"electrons_per_atom": 1.3, "centre_eV": -7.73, "lower_mark_eV": -12.4, "upper_mark_eV": -6.4}, "Sn 5p": {"electrons_per_atom": 2.1, "centre_eV": null, "lower_mark_eV": null, "upper_mark_eV": -2.4}, "I 5p": {"electrons_per_atom": 5.2, "centre_eV": -1.28, "lower_mark_eV": -3.3, "upper_mark_eV": -0.2}}, "shares_within_0.3_eV_of_the_valence_band_top_percent": {"I 5p": 99, "the rest": 1}, "shares_within_0.3_eV_of_the_conduction_band_bottom_percent": {"I 5p": 59, "Sn 5s": 34, "Sn 5p": 1, "the rest": 6}, "shares_of_the_highest_filled_state_percent": {"I 5p": 99, "the rest": 1}, "shares_of_the_lowest_empty_state_percent": {"I 5p": 57, "Sn 5s": 36, "the rest": 6}}, "ground_state": {"method": "r²SCAN+rVV10", "program": "our DFT code", "energy_above_hull_meV_per_atom": 31, "magnetic_order": "none"}, "notes_on_the_results": {"notes": ["Part of Sn 5p lies far down, among the s bands, which pull its lower mark down to −11.7 eV, and can pull its centre too, which comes out at −4.58 eV, so neither is given as a value.", "The remaining notes are on the crystal's structure and ground state.", "The crystal lies 31 meV per atom above another structure of this formula, a measured one (COD 2310817) in space group Pa-3.", "In our tests on crystals of molecules, so narrow a gap in r²SCAN+rVV10 was typically 25 to 40% narrower than HSE06's, which may itself be too narrow."]}, "run_times": {"this_property": ["Our DFT code, r²SCAN+rVV10 single point with density of states (5 atoms, 4×4×4 k-mesh, 9×9×9 k-mesh for the density of states): 40 s on 4 vCPUs (Intel Xeon)."]}}